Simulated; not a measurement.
{"formula": "CaMnGe2", "space_group": "P2_1/m", "property": "Bader charges", "method": {"name": "r²SCAN, with Bader's analysis of the density", "program": "our DFT code", "known_error": "In our tests on over 100 crystals, our DFT code's and VASP's mean charges of an element differed by 0.01 e in the median, and by about 0.3 e at most, in perchlorates, where our DFT code's match a calculation with all the electrons."}, "notes": ["Sites are numbered by element in the order of the structure's list, and are given only where an element's atoms differ by 0.05 e or more.", "A Bader charge is not an oxidation state: in a salt it's usually smaller, and in an alloy it also counts how the atoms share the space.", "Our own script averages the atoms' charges, and gives any maximum of the density on a bond between two like atoms of a non-metal or metalloid to those atoms.", "Electrons between the atoms, as in an electride, count as an atom's unless the density has a maximum there.", "The remaining notes are on the crystal's structure and ground state.", "r²SCAN can give a metal moments that are too large, or that the real one lacks, and can choose the wrong order."], "structure": {"cell": {"a": 4.744, "b": 3.957, "c": 8.761, "beta": 98.91}, "sites": [["Ca", "2e", 0.0599, 0.25, 0.1899], ["Mn", "2e", 0.3824, 0.25, 0.6206], ["Ge", "2e", 0.4624, 0.25, 0.9119], ["Ge", "2e", 0.8488, 0.25, 0.5389]], "relaxed_in": "r²SCAN", "starting_structure": "a calculated one from the Alexandria database"}, "values": {"mean_charges_e": {"Ca": 1.38, "Mn": 0.49, "Ge": -0.94}, "charges_of_unlike_sites_e": {"Ge1": -0.99, "Ge2": -0.88}, "mean_basin_volumes_Å3": {"Ca": 14.6, "Mn": 15.1, "Ge": 25.7}}, "ground_state": {"method": "r²SCAN", "program": "our DFT code", "energy_above_hull_meV_per_atom": 98, "magnetic_order": "antiferromagnetic"}, "run_times": {"this_property": ["Our DFT code, r²SCAN single point with Bader charges (16 atoms, 288 k-points, spin-polarised): 81 s on 16 vCPUs (AMD EPYC)."]}}